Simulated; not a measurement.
{"film": "amorphous In–Ga–Zn oxide (In:Ga:Zn = 2:3:1)", "defect": "one added H", "series": "Added H atoms in amorphous In–Ga–Zn oxide (In:Ga:Zn = 2:3:1), from site to site", "method": "Plane-wave PAW DFT in our DFT code, at the one k-point (¼, ¼, ¼) and at the film's own fixed lattice. r²SCAN found the structures, with the middle of a smooth cutoff at 330 eV in the searches and then at 540 eV. HSE06, DD-PBE0 and HISS are single points at those structures, at 510 eV. DD-PBE0 has 1/ε∞ = 0.282 of exact exchange, by the film's calculated ε∞, and HISS is a double range-separated hybrid. An even number of electrons was relaxed without spin, and then tested for a lower magnetic state in r²SCAN, but in the hybrids only at saddles with a narrow gap. \"HSE06, relaxed\" is no single point, but has each structure converged again in HSE06. At each charge DFT relaxed starting structures about the site, and for a full shell that stayed there a learned potential proposed more. The lowest form at the site was taken, which needn't be the lowest in the cell. Where hops were searched, it then settled, step by step, into any lower minimum that it reaches with its electrons kept, either over less than 0.2 eV or, if that minimum is no hop away, by a way no higher than its lowest hop. Values are for the settled form unless they say otherwise. H was searched throughout one sphere, of radius 3.5 Å about an O, so its forms lie at different places. At +1 it's a hydroxyl. At −1 it was searched as H⁻ on metal, and separately as a hydroxyl beside two electrons that metals trap within 4.2 Å of the H, and a level takes the lower of those in each method unless it says otherwise. That second search mostly began by drawing two metals together as the O between them made way. It had no learned potential, hops or settling, so how fast its form arises is unknown, and charge 0 wasn't started from it. A formation energy has the Fermi level at the conduction edge, counts O from ½O₂ and H from ½H₂ at rest, and has Kumagai and Oba's correction for a charge's images. A level (q/q′) is the Fermi level at which those charges tie. Levels are counted from the same method's conduction edge in the perfect cell, with its atoms at rest, so a negative one is in the gap and a positive one in the band. That edge is at Γ, from a 2×2×2 mesh. Electrons that spread over more than a quarter of the atoms are the band's, and give no value. Atoms' shares and charges, lengths and harmonic wavenumbers are r²SCAN's. A free energy adds the ideal gas and three modes for each atom that comes or goes, and no other change in the film's vibrations or edges. To see whether the glass itself had relaxed, each full shell's form was undone, with any missing O put back in the best of up to 25 holes. A form one hop away wasn't, and may include such a gain. It's the end of one of the lowest few hops, and others may end lower. In, Ga and Zn count as bonded to O within 2.65, 2.35 and 2.5 Å, and to H within 2.45, 2.2 and 2.25. A bond to O is broken or made if it passes that by 0.15 Å on both sides. Coordinates are in Å from the O, the vacant site, the H or the middle of two H.", "film's_making": "The film is modelled by 8 cubic, periodic and stoichiometric cells of 174 atoms, with no surface and no hydrogen of their own. A learned potential cooled each from a melt, at 10 K/ps from 1,900 to 700 K, at no pressure. r²SCAN relaxed the cells to zero pressure, though a cube keeps a shear stress of about 1 GPa, and aged them: it put a vacancy (neutral, and +2) or a proton at each O, or a hydride beside each metal atom, relaxed, undid that and relaxed again, and kept any form that was over 0.04 eV lower with no O–O or metal–metal bond. A wider search can still find lower ones. A sputtered or ALD film isn't made so, and its structure may differ.", "known_errors": "At 34 sites r²SCAN's search was repeated with twice the effort and another seed. Of their 60 forms, 49 kept their energy within 0.05 eV. Seven came out lower, by up to 0.4 eV (about 30% of r²SCAN's gap), and four higher, by up to 0.75. Forms in five compositions were relaxed again in cells eight times as large, in r²SCAN at the lower cutoff and with no new search. Some bare vacancies then gave their electrons to the band, and fell by 0.4 to 1.5 eV (30% of r²SCAN's gap or more), so the small cell can hold forms that a film wouldn't. They were all three neutral ones whose filled level lay within 0.3 eV of the conduction edge, three of 13 from there to 0.7, and seven of nine at +1 within 0.6, but none of 13 deeper forms. With electrons kept at the defect, 39 levels moved by 0.05 eV (root mean square; 4% of that gap), and 81 formation energies by 0.06, but 20 others, in which more than five atoms move over 0.5 Å, by 0.18 (15%). At the same structures, 16 r²SCAN levels differed in VASP by 0.04 eV, and 40 formation energies by 0.07 (root mean squares; 3 and 5% of the gap). From each method's conduction edge, 29 levels lay on average 0.57 eV higher in r²SCAN than in the RPA with G₀W₀'s edge, and 0.40 higher in HSE06 (19 and 14% of G₀W₀'s gap). DD-PBE0's and HISS's differed from the RPA's by 2 and 5% of it (root mean squares), though their gaps are 17% wider. Those tests were made before the hydroxyl was searched at −1. With about twice the starts its energy stayed within 0.05 eV at 17 of 24 sites, fell at six, by up to 0.3 eV (about 25% of r²SCAN's gap), and rose at one, by 0.4. A site then also starts from the whole cell's other minima, which lowered about one in eight, by a median of 0.3 eV and up to 1.2. Others may be missed by as much. In cells eight times as large, 20 forms with two electrons trapped beside one H were relaxed again too. Five of the nine whose filled level lay over r²SCAN's conduction edge or within 0.3 eV of it gave them to the band, but none of 11 deeper ones. With their electrons kept, their levels moved by 0.05 eV (root mean square; 3% of r²SCAN's gap). With the hydroxyl, 13 r²SCAN levels differed in VASP by 0.02 eV (2% of the gap), and 11 lay on average 0.57 eV over the RPA's, HSE06's 0.36 over, DD-PBE0's 0.04 under and HISS's 0.06 over (19, 12, 1 and 2% of G₀W₀'s gap). The correction for images puts its whole charge at the H, which by a model of two point charges lowers its level by about 0.02 eV.", "lab_check": "We found no measured thermodynamic level or formation energy of this defect in an amorphous film, so those and their trends with composition are unchecked. r²SCAN and HSE06 make H a shallow donor in crystalline ZnO, In₂O₃ and β-Ga₂O₃, as H or muonium is observed to be, while DD-PBE0 and HISS put its (+1/−1) level 0.3 eV under β-Ga₂O₃'s conduction edge. In dense amorphous InGaZnO₄ each method makes the lowest H⁺ stabler than the lowest H⁻ up to the conduction edge, in all eight cells, and in HSE06 no neutral atom was stable at any of 58 sites, as measured carriers and muons imply. A hydroxyl beside two trapped electrons, which was searched after that check, is stabler than the cell's lowest H⁺ at the edge in one of them in DD-PBE0 and HISS, and in none in r²SCAN or HSE06. With no bar set, H⁻'s filled level there (at the 50 or so sites where it stood out from the valence band) was on average 27% shallower in HSE06 than a measured state that grows with H but may be OH's, and 3 to 6% deeper in HISS and DD-PBE0. Five of hydrogen's harmonic wavenumbers in crystalline ZnO and In₂O₃ were 5.3% from measured ones in r²SCAN (root mean square, with the stretches' anharmonicity taken out), which just misses our bar of 5%. HSE06's gap of amorphous InGaZnO₄ is 21% under measured ones, and DD-PBE0's and HISS's are 8 to 9% over.", "cell": {"atoms": "In24 Ga36 Zn12 O102", "side_Å": 13.13, "film's_density_g/cm³": 5.81}, "site": "cell 6, site 72, an O that was chosen at random, apart from its cell's others", "cell's_gap_eV": {"r²SCAN": 1.62, "HSE06": 2.73, "DD-PBE0": 3.75, "HISS": 3.71, "HSE06, relaxed": 2.79}, "calculated_static_permittivity_in_the_correction": 12.9, "charges": [{"charge": "+1", "starting_structures": "55, of which 7 went to another place or bonding", "hydrogen_is": "a hydroxyl", "hydrogen": [{"nearest_O_Å": 0.971, "next_O_Å": 2.44, "between_those_O_Å": 2.67, "nearest_O's_metals": "Ga at 1.89 Å (4 O), Ga at 2.11 Å (5 O)", "Bader_charge_e": 0.6}], "from_the_chosen_site_Å": 3.62, "film's_change": {"furthest_move": "Zn by 1.11 Å", "move_over_0.5_Å": "1 Zn and 1 Ga", "bonds_broken": "1 In–O, 2 Ga–O and 1 Zn–O", "bonds_made": "1 In–O, 2 Ga–O and 2 Zn–O"}, "atoms_within_3.5_Å_xyz": "H 0.00 0.00 0.00; O -0.34 0.67 0.62; Ga 1.08 1.46 1.59; O -1.73 0.48 -1.66; Ga -1.16 2.02 -0.77; O 0.98 0.21 -2.25; O 2.32 -1.72 -0.32; O 2.57 1.39 0.53; O 0.48 2.83 -1.24; Ga 2.20 -1.10 -2.07; Ga -2.13 -0.36 2.41; In 2.37 1.87 -1.72; O -3.24 -0.83 1.02", "H's_wavenumbers_cm⁻¹": [3672, 947, 730], "formation_energy_eV": {"r²SCAN": -0.63, "HSE06": -0.43, "DD-PBE0": -0.01, "HISS": -0.03, "HSE06, relaxed": -0.43}, "of_which_the_images'_correction_in_r²SCAN_eV": 0.11, "a_lower_form_one_hop_away": {"hop": "the proton moves to another O", "barrier_in_r²SCAN_eV": 0.95, "formation_energy_eV": {"r²SCAN": -0.94, "HSE06": -0.73, "DD-PBE0": -0.3, "HISS": -0.37, "HSE06, relaxed": -0.7}}, "to_add_for_a_free_energy_eV": {"for its H, against 0.05 bar of H₂": {"100 °C": 0.45}}}, {"charge": "0", "searched_without": "any start from the hydroxyl beside trapped electrons, which with one electron may be a form too, and the lowest", "starting_structures": "2, of which 2 gave electrons to the conduction band", "no_form": "r²SCAN found none here, and the hybrids weren't tried."}, {"charge": "−1", "searched_as": "H⁻ on metal", "starting_structures": "45, of which 2 went to another place or bonding and 3 gave electrons to the conduction band", "hydrogen_is": "H on metal", "hydrogen": [{"nearest_O_Å": 2.592, "its_metals": "In at 1.72 Å (5 O)", "Bader_charge_e": -0.33}], "from_the_chosen_site_Å": 2.64, "film's_change": {"furthest_move": "Ga by 0.50 Å", "bonds_broken": "1 Ga–O", "bonds_made": "1 Ga–O"}, "atoms_within_3.5_Å_xyz": "H 0.00 0.00 0.00; In 1.55 -0.13 0.75; O 0.56 1.33 -2.15; O -0.77 -1.00 2.27; O -1.07 -2.07 -1.41; O 2.24 -1.15 -1.35; O 2.04 2.08 0.39; O 1.41 -2.28 1.35; In 0.88 -2.78 -0.83; Ga 1.13 2.69 -1.07; O 1.46 0.63 2.78; Ga -1.28 2.07 -2.27; O -1.99 0.40 -2.68; O -0.62 3.21 -0.90", "H's_wavenumbers_cm⁻¹": [1773, 684, 483], "highest_filled_Kohn–Sham_level_with_over_8%_on_H,_where_near_or_over_the_valence_edge_eV": {"r²SCAN": -1.33, "HSE06": -2.24, "DD-PBE0": -3.21, "HISS": -3.04, "HSE06, relaxed": -2.26}, "formation_energy_eV": {"r²SCAN": 0.76, "HSE06": 0.62, "DD-PBE0": 0.18, "HISS": 0.21, "HSE06, relaxed": 0.59}, "of_which_the_images'_correction_in_r²SCAN_eV": 0.1, "to_add_for_a_free_energy_eV": {"for its H, against 0.05 bar of H₂": {"100 °C": 0.29, "250 °C": 0.41}}}, {"charge": "−1", "searched_as": "a hydroxyl beside two trapped electrons", "starting_structures": "101, of which 31 went to another place or bonding, 22 gave electrons to the conduction band and 3 trapped their charge elsewhere in the film", "hydrogen_is": "a hydroxyl", "hydrogen": [{"nearest_O_Å": 1.032, "next_O_Å": 1.5, "between_those_O_Å": 2.52, "nearest_O's_metals": "Ga at 1.87 Å (4 O), In at 2.26 Å (5 O), In at 2.45 Å (5 O)", "Bader_charge_e": 0.63}], "trapped_electrons": {"of_the_highest_filled_level": "Ga with 3 O has 23% (and gains 0.71 e), In with 5 O has 15% (and gains 0.48 e)", "closest_of_those_metals": "Ga–In at 2.65 Å, against 3.50 in the perfect film"}, "from_the_chosen_site_Å": 2.73, "film's_change": {"furthest_move": "O by 3.00 Å", "move_over_0.5_Å": "9 O, 1 In, 5 Ga and 3 Zn", "bonds_broken": "5 In–O, 4 Ga–O and 3 Zn–O", "bonds_made": "2 In–O, 4 Ga–O and 3 Zn–O"}, "atoms_within_3.5_Å_xyz": "H 0.00 0.00 0.00; O -0.43 0.89 -0.31; O 0.30 -1.37 0.54; Ga -2.07 0.87 0.58; Ga 0.39 -1.99 -1.33; In 1.10 2.51 0.06; In 0.15 -0.76 2.67; O -0.26 -0.86 -2.68; O -1.74 0.15 2.24; O 2.48 1.31 -0.83; O 1.52 0.90 2.35; In -0.39 1.17 -2.74; O 2.26 -1.71 -1.02; Ga 1.95 -2.29 0.89; O -3.45 0.00 -0.29", "H's_wavenumbers_cm⁻¹": [2448, 1275, 1153], "trapped_electrons'_Kohn–Sham_level_eV": {"r²SCAN": -1.1, "HSE06": -1.81, "DD-PBE0": -2.74, "HISS": -2.45, "HSE06, relaxed": -1.87}, "formation_energy_eV": {"r²SCAN": 0.89, "HSE06": 0.44, "DD-PBE0": -0.08, "HISS": -0.26, "HSE06, relaxed": 0.4}, "of_which_the_images'_correction_in_r²SCAN_eV": 0.06, "relaxed_at_+1,_in_r²SCAN_at_the_lower_cutoff": {"over_the_form_given_at_+1_eV": 2.01, "film's_furthest_atom_from_its_first_place_Å": 3.2}}], "level_(+1/−1)_from_the_conduction_edge_eV": {"r²SCAN": 0.7, "HSE06": 0.43, "DD-PBE0": -0.03, "HISS": -0.12, "HSE06, relaxed": 0.41}, "that_level_with_each_form_at_−1_eV": {"searched as H⁻ on metal": {"r²SCAN": 0.7, "HSE06": 0.53, "DD-PBE0": 0.09, "HISS": 0.12, "HSE06, relaxed": 0.51}, "searched as a hydroxyl beside two trapped electrons": {"r²SCAN": 0.76, "HSE06": 0.43, "DD-PBE0": -0.03, "HISS": -0.12, "HSE06, relaxed": 0.41}}, "that_level_with_the_lower_forms_one_hop_away_eV": {"r²SCAN": 0.85, "HSE06": 0.58, "DD-PBE0": 0.11, "HISS": 0.05, "HSE06, relaxed": 0.55}, "stable_charge_at_the_conduction_edge,_before_any_hop": {"r²SCAN": "+1", "HSE06": "+1", "DD-PBE0": "−1", "HISS": "−1", "HSE06, relaxed": "+1"}, "those_methods_agree_on_it": false, "notes": ["At charge +1, it settled outside the places or the bonding that were searched, and the values are for where it went.", "At charge +1, the film doesn't go back once the defect is undone, but in r²SCAN stays 0.06 eV over where it began.", "In DD-PBE0 and HISS, the other charge is the stable one after that hop.", "In the second form at −1, the film doesn't go back once the defect is undone, but in r²SCAN stays 0.91 eV over where it began."], "note_on_the_runs": "A run of rough relaxations has up to four, with the time of all and the steps of the longest.", "run_times": ["rough r²SCAN relaxations of a search, in our DFT code, 60 runs (174 to 175 atoms): 66 to 2,893 s each on 4 vCPUs (AMD EPYC, Intel Xeon).", "relaxations with a learned potential, and not DFT, 2 runs (175 atoms): 6 to 8 s each on one shared H100.", "r²SCAN relaxation and single point, in our DFT code, 6 runs (174 to 175 atoms): 164 to 351 s each on 8 vCPUs (AMD EPYC, Intel Xeon).", "single points in HSE06, DD-PBE0, HISS, with the search for lower states, in our DFT code (175 atoms): 1,670 s on 16 vCPUs (Intel Xeon).", "HSE06 relaxation and single point, in our DFT code (175 atoms): 710 s on 16 vCPUs (AMD EPYC).", "r²SCAN force constants by finite differences, in our DFT code, 3 runs (175 atoms): 205 to 1,000 s each on 8 vCPUs (AMD EPYC, Intel Xeon).", "single points in HSE06, DD-PBE0, HISS, with the search for lower states, in our DFT code, 3 runs (174 to 175 atoms): 43 to 59 s each on one H100.", "HSE06 relaxation and single point, in our DFT code, 3 runs (174 to 175 atoms): 30 to 37 s each on one H100.", "the molecule H₂ in each method, in our DFT code (2 atoms): 59 s on one H200.", "single points in r²SCAN, HSE06, DD-PBE0, HISS, with the search for lower states, in our DFT code (174 atoms): 141 s on one H100.", "single points in HSE06, with the search for lower states, in our DFT code (174 atoms): 43 s on one H100."]}